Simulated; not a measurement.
{"series": "Al(CH3)ClI*, on the clean faces of conductors", "what_changes": "the face", "about": "These values are gathered from the members' own records, and the series may have further members that aren't given here. A pair of members is compared in the methods that have both. The methods disagree on it if two put it in opposite orders, each by more than any stated margin, and it's otherwise too close to tell if one is within that margin. Signs are counted likewise. A percentage is null where the mean size is within the margin. Agreement between methods doesn't show that they're right.", "quantities": [{"quantity": "the energy of Al(CH3)ClI(g) → Al(CH3)ClI*, in eV", "methods_and_checks": ["Plane-wave PAW DFT. rev-vdW-DF2 made the structures and vibrations, from starts that learned potentials proposed, and r²SCAN+rVV10, optB88-vdW and RPBE are single points on those structures. optB88-vdW is close kin to rev-vdW-DF2, so their agreement shows little, and RPBE has no dispersion, so it binds large fragments too weakly. A star marks what is adsorbed. Each fragment is alone in its cell on a clean face, where a film that grows is crowded and rough. Energies are electronic, with no zero-point energy unless they say so. Against 9 binding energies of H, O and small molecules on Ru, Rh and Ir, derived from measurements, the mean absolute error was 0.33 eV (29% of the mean size) in rev-vdW-DF2, 0.49 (43%) in r²SCAN+rVV10, 0.33 (29%) in optB88-vdW and 0.29 (25%) in RPBE. In rev-vdW-DF2, all of them were too strong. RPBE's error is mostly that of NH₃ and two alkanes, which it binds too weakly or not at all. In rev-vdW-DF2, 7 differences between them of over 0.2 eV (0.61 on average) were 25% off, and 100% had the right sign. So rev-vdW-DF2 missed our pass mark (0.2 eV and 25%, with differences under 50% off and 85% right in sign). Trends between faces are barely tested. No measured case had a halogen, a precursor or a large ligand, or was on Mo or a compound. In all 26 whole reactions that were checked against tabulated enthalpies (of metal halides, carbonyls and RuO₄), all four methods put the way from the gaseous precursor to the film too far uphill, by a mean 1.6 to 1.9 eV a molecule (47% to 57% of the mean size). Their spread doesn't show this error, and how it's shared among the steps is unknown."], "members": [{"member": "Al₃Sc(111)", "note": "In DFT 2 of its 5 starts didn't stay whole, and the lowest of those became Al(CH3)Cl* + I*, so this minimum may be a high and short-lived one, whose energy is no guide to how strongly the face binds it.", "rev-vdW-DF2": -2.08, "r²SCAN+rVV10": -2.15, "optB88-vdW": -2.1, "RPBE": -1.08}, {"member": "Al₃Ta(110)", "rev-vdW-DF2": -2.1, "r²SCAN+rVV10": -2.23, "optB88-vdW": -2.09, "RPBE": -1.18}, {"member": "Al₃Ti(110)", "note": "In DFT 1 of its 5 starts didn't stay whole, and the lowest of those became Al(CH3)Cl* + I*, so this minimum may be a high and short-lived one, whose energy is no guide to how strongly the face binds it.", "rev-vdW-DF2": -1.89, "r²SCAN+rVV10": -1.99, "optB88-vdW": -1.88, "RPBE": -0.99}, {"member": "D0₂₃-ZrAl₃(110)", "note": "In DFT 1 of its 5 starts didn't stay whole, and the lowest of those became Al(CH3)Cl* + I*, so this minimum may be a high and short-lived one, whose energy is no guide to how strongly the face binds it.", "rev-vdW-DF2": -2.02, "r²SCAN+rVV10": -2.11, "optB88-vdW": -2.0, "RPBE": -1.13}, {"member": "γ-TiAl(110)", "note": "In DFT 2 of its 5 starts didn't stay whole, and the lowest of those became Al(CH3)Cl* + I*, so this minimum may be a high and short-lived one, whose energy is no guide to how strongly the face binds it.", "rev-vdW-DF2": -1.82, "r²SCAN+rVV10": -1.95, "optB88-vdW": -1.82, "RPBE": -0.98}, {"member": "η₂-CuAl(001)", "rev-vdW-DF2": -2.14, "r²SCAN+rVV10": -2.31, "optB88-vdW": -2.21, "RPBE": -1.27}, {"member": "θ-CuAl₂(001)", "rev-vdW-DF2": -1.81, "r²SCAN+rVV10": -1.8, "optB88-vdW": -1.91, "RPBE": -1.05}, {"member": "θ-CuAl₂(101)", "rev-vdW-DF2": -1.58, "r²SCAN+rVV10": -1.81, "optB88-vdW": -1.6, "RPBE": -0.7}], "agreement": {"margin": 0.05, "all methods but RPBE": {"on_each_member's_sign": {"agree": 8, "disagree": 0}, "on_each_pair's_order": {"agree": 21, "disagree": 1, "too_close_to_tell": 6}}, "all methods": {"on_each_member's_sign": {"agree": 8, "disagree": 0}, "on_each_pair's_order": {"agree": 19, "disagree": 2, "too_close_to_tell": 7}}, "r²SCAN+rVV10 against rev-vdW-DF2": {"on_each_member's_sign": {"agree": 8, "disagree": 0}, "on_each_pair's_order": {"agree": 22, "disagree": 0, "too_close_to_tell": 6}, "mean_difference": -0.114, "mean_absolute_difference_as_percent_of_the_mean_size": 6.0, "mean_absolute_difference_in_changes_between_members_as_percent_of_their_mean_size": 37.1}, "optB88-vdW against rev-vdW-DF2": {"on_each_member's_sign": {"agree": 8, "disagree": 0}, "on_each_pair's_order": {"agree": 24, "disagree": 0, "too_close_to_tell": 4}, "mean_difference": -0.0212, "mean_absolute_difference_as_percent_of_the_mean_size": 1.6, "mean_absolute_difference_in_changes_between_members_as_percent_of_their_mean_size": 21.5}, "RPBE against rev-vdW-DF2": {"on_each_member's_sign": {"agree": 8, "disagree": 0}, "on_each_pair's_order": {"agree": 20, "disagree": 1, "too_close_to_tell": 7}, "mean_difference": 0.883, "mean_absolute_difference_as_percent_of_the_mean_size": 45.7, "mean_absolute_difference_in_changes_between_members_as_percent_of_their_mean_size": 34.7}}}]}